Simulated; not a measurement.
{"film": "amorphous Ga₂O₃", "defect": "one or two trapped holes", "series": "Trapped holes in amorphous Ga₂O₃, from site to site", "method": "Plane-wave PAW DFT in our DFT code, at the one k-point (¼, ¼, ¼) and at the film's own fixed lattice. r²SCAN found the structures, with the middle of a smooth cutoff at 330 eV in the searches and then at 540 eV. HSE06, DD-PBE0 and HISS are single points at those structures, at 510 eV. DD-PBE0 has 1/ε∞ = 0.307 of exact exchange, by the film's calculated ε∞, and HISS is a double range-separated hybrid. An even number of electrons was relaxed without spin, and then tested for a lower magnetic state in r²SCAN, but not in the hybrids. \"HSE06, relaxed\" is no single point, but has each structure converged again in HSE06. At each charge DFT relaxed starting structures about the site. Where a first round of those gave a form of the wanted sort, with an even number of electrons, a learned potential proposed more. The lowest form of that sort was taken, which needn't be the lowest in the cell. Where hops were searched, it then settled, step by step, into any lower minimum that it reaches with its charge kept, either over less than 0.2 eV or, if that minimum is no hop away, by a way no higher than its lowest hop. The film wasn't annealed about it. No atom comes or goes, and charge 0 is the perfect film. At +2 two O are bonded, as a peroxide. The first starts lay within about 3.5 Å of the chosen O, and were followed wherever they relaxed to. At +1 one hole is trapped, within 4.2 Å of the chosen O, and may lie on other atoms. A single hole counts as trapped if two atoms have at least 0.45 of its spin in r²SCAN, by Hirshfeld's moments. r²SCAN tends to spread a hole, and to distort the film too little about it. It may find none where a hybrid would, and the hybrids' single points may bind one too weakly. That, or a missed form, would make the correlation energy U too low. So a hole was also relaxed in HSE06 directly, with the metals pushed back from one O near the defect, and the spin set there. It began from r²SCAN's lowest minimum, or from the form with no hole, and r²SCAN's starts may include its result. In \"HSE06, relaxed\", levels and comparisons between sites take the lower of the two forms, unless that hole went over 4.2 Å away. Where it's over 0.1 eV the lower, those comparisons leave out the other methods' values that involve this charge, as a film's means always do. They leave out those values in every method where HSE06's hole didn't stay at the defect, and r²SCAN's lies over 0.2 eV above one that spread or went elsewhere. A formation energy has the Fermi level at the same method's conduction edge and has Kumagai and Oba's correction for a charge's images. A level (q/q′) is the Fermi level at which those charges' lowest forms tie. Unless they say otherwise, levels are counted from the same method's conduction edge in the perfect cell, with its atoms at rest, so a positive one is in the band. The valence edge is that cell's highest filled level, and a level under it means that the holes would rather be in the band. Two charges' forms may lie at different places, and what is calculated from both then includes the energy of that move. The edges are from a 2×2×2 mesh through Γ. Electrons that spread over more than a quarter of the atoms are the band's, and give no value. Atoms' charges and spins, lengths and harmonic wavenumbers are r²SCAN's, the last with all but the defect's own atoms held. A free energy adds the ideal gases, those atoms' modes and an O₂'s spin states, less the chosen O's three modes for each O of the film that those atoms include or replace, and no other change in the film's vibrations or edges. To see whether the glass itself had relaxed, each of r²SCAN's forms was undone and relaxed, which can miss a gain. A form one hop away wasn't, and may include one. It's the end of a hop that was recorded, and others may end lower. In, Ga and Zn count as bonded to O, F or N within 2.65, 2.35 and 2.5 Å, and to Cl within 0.35 more. Two anions are bonded within 2.1 Å, or 2.3 with Cl. A metal's count of O leaves out an added O₂. Its bond to O is broken or made if it passes that length by 0.15 Å on both sides. Coordinates are in Å from the middle of the defect's anions, or from the O that has most of a lone hole, as are a form's distances to the chosen site and to other forms. The film's change leaves out any atom that is added or taken out, with its bonds.", "film's_making": "The film is modelled by 8 cubic, periodic and stoichiometric cells of 180 atoms, with no surface and no hydrogen of their own. A learned potential cooled each from a melt, at 10 K/ps from 1,900 to 700 K, at no pressure. r²SCAN relaxed the cells to zero pressure, though a cube keeps a shear stress of about 1 GPa, and aged them: it put a vacancy (neutral, and +2) or a proton at each O, or a hydride beside each metal atom, relaxed, undid that and relaxed again, and kept any form that was over 0.04 eV lower with no O–O or metal–metal bond. A wider search can still find lower ones. A sputtered or ALD film isn't made so, and its structure may differ.", "known_errors": "At 30 sites of ten such defects in three compositions, r²SCAN's search was repeated with up to twice the starts and other random shakes. Of their 55 forms, 51 kept their energy within 0.05 eV. The other four differed by 0.3 to 0.5 eV (20 to 35% of r²SCAN's mean gap), two each way, so a search can miss a lower form. In cells four times as large, relaxed again in r²SCAN at the lower cutoff and with no new search, 55 formation energies moved by 0.13 eV, and 39 levels by 0.12 (root mean squares; both about 9% of that gap). Those of charged added O, of two holes and of two trapped electrons moved by up to 0.5. One lone hole spread further there. At the same structures, 16 r²SCAN levels differed in VASP by 0.04 eV, and 47 formation energies by 0.08 (root mean squares; 3 and 6% of that gap). From each method's conduction edge, 27 two-electron levels of added O, and of N, F or Cl in an O's place, lay on average 0.60 eV higher in r²SCAN than in the RPA with G₀W₀'s edge, and 0.42 higher in HSE06 (20 and 14% of G₀W₀'s gap). DD-PBE0's and HISS's differed from the RPA's by 2 and 4% of it (root mean squares).", "lab_check": "No energy or level of this defect in an amorphous film was compared with a measurement, so those and their trends with composition are unchecked. We found no sound measured energy of a peroxide of In, Ga or Zn. In crystals, the enthalpies of making Li₂O₂, SrO₂ and BaO₂ from their metals' oxides and O₂ were compared with measured ones, at 298 K and with r²SCAN's harmonic modes. HSE06's were too high by 0.29 eV for each added O (a root mean square; 49% of their size), which misses our bar of 0.2 eV, DD-PBE0's by 49%, HISS's by 41% and r²SCAN's by 27%. HSE06's changes between metals were off by 17% of the measured changes, within our bar of 50%. In crystalline β-Ga₂O₃ a spin resonance is put down to a hole that traps itself on one O, though that is disputed. r²SCAN's search found none there, which is a miss. HSE06's direct relaxation was added after that, and so doesn't count, but traps one, with its level 0.14 eV (3% of the gap) over the valence edge. HSE06's gap of amorphous InGaZnO₄ is 21% under measured ones, and DD-PBE0's and HISS's are 8 to 9% over.", "cell": {"atoms": "Ga72 O108", "side_Å": 12.87, "film's_density_g/cm³": 5.26}, "site": "cell 5, site 178, an O that was chosen for having the largest share of its cell's highest filled level in r²SCAN", "that_O_in_the_perfect_film": {"its_metals_(and_how_many_O_each_has)": "Ga at 1.76 Å (4 O), Ga at 1.83 Å (5 O)", "Bader_charge_e": -1.27, "electron's_potential_energy_over_the_mean_at_O_eV": 1.18, "atoms_within_3.5_Å_of_it_xyz": "O 0.00 0.00 0.00; Ga 1.28 0.79 0.92; Ga -1.41 -0.38 1.11; O -2.59 1.01 0.46; O 2.17 -1.06 1.53; O -0.65 -1.97 2.10; O 0.97 -2.79 -0.32; O 0.78 1.77 2.37; O 2.76 1.63 0.18; O -1.55 0.54 2.77; O -2.85 -1.50 0.36; Ga 0.99 -2.64 1.62; O 0.58 -1.37 -3.15"}, "cell's_gap_eV": {"r²SCAN": 2.28, "HSE06": 3.43, "DD-PBE0": 4.73, "HISS": 4.48, "HSE06, relaxed": 3.5}, "calculated_static_permittivity_in_the_correction": 11.1, "charges": [{"charge": "+2", "starting_structures": "48, of which 2 shared their charge with a band, or had no bond to hold it", "it_is": "a peroxide ion", "bonds": ["O–O at 1.488 Å"], "its_anions": [{"atom": "O", "its_metals_(and_how_many_O_each_has)": "Ga at 2.15 Å (5 O), Ga at 2.19 Å (5 O)", "Bader_charge_e": -0.68}, {"atom": "O", "its_metals_(and_how_many_O_each_has)": "Ga at 1.93 Å (4 O), Ga at 2.01 Å (5 O)", "Bader_charge_e": -0.72}], "from_the_chosen_site_Å": 1.19, "film's_change": {"furthest_move": "O by 1.06 Å", "move_over_0.5_Å": "2 O", "bonds_broken": "3 Ga–O"}, "atoms_within_3.5_Å_xyz": "O 0.19 -0.71 -0.10; O -0.19 0.71 0.10; Ga -1.80 0.66 1.31; Ga 1.15 1.79 0.97; Ga 0.68 -1.39 1.89; O 1.96 0.11 1.63; Ga 1.24 -1.25 -1.94; O -0.97 -0.78 2.34; O 2.69 -0.24 -1.33; O 0.30 -0.13 -3.09; O -3.13 -0.41 0.51; Ga -2.65 -2.00 -0.25; O 0.40 -2.90 -1.70; O 1.37 -2.95 1.17; Ga 3.42 -0.36 0.36; O -2.69 2.12 0.46", "its_own_atoms'_wavenumbers_cm⁻¹": [836, 506, 435, 346, 311, 264], "formation_energy_eV": {"r²SCAN": 3.97, "HSE06": 4.43, "DD-PBE0": 5.52, "HISS": 5.28, "HSE06, relaxed": 4.47}, "of_which_the_images'_correction_in_r²SCAN_eV": 0.51}, {"charge": "+1", "starting_structures": "11", "atoms_with_at_least_0.1_of_the_hole's_spin": [{"atom": "O", "its_metals_(and_how_many_O_each_has)": "Ga at 1.94 Å (5 O), Ga at 1.95 Å (5 O)", "Bader_charge_e": -1.0, "spin": 0.51}, {"atom": "O", "its_metals_(and_how_many_O_each_has)": "Ga at 1.81 Å (4 O), Ga at 1.88 Å (5 O)", "Bader_charge_e": -1.04, "spin": 0.38, "from_the_first_Å": 2.23}], "from_the_chosen_site_Å": 2.32, "film's_change": {"furthest_move": "O by 0.70 Å", "move_over_0.5_Å": "1 O", "bonds_broken": "2 Ga–O"}, "atoms_within_3.5_Å_xyz": "O 0.00 0.00 0.00; Ga 0.39 -0.29 1.88; Ga 0.92 -0.24 -1.70; O -0.53 2.15 0.31; O -0.01 -1.98 -1.61; Ga -0.08 -2.57 0.13; O 1.09 -1.96 1.45; O 1.67 1.21 1.82; O -1.22 0.32 2.49; O 2.43 0.80 -1.14; O -1.76 -2.12 0.76; Ga -2.86 -0.88 -0.01; O 0.03 0.90 -2.88; Ga -1.99 1.83 1.45; Ga 3.12 0.75 0.56; Ga 0.82 2.98 1.21", "formation_energy_eV": {"r²SCAN": 2.24, "HSE06": 2.68, "DD-PBE0": 3.25, "HISS": 3.2, "HSE06, relaxed": 2.69}, "of_which_the_images'_correction_in_r²SCAN_eV": 0.13, "the_hole_as_it_relaxed_in_HSE06_directly,_with_that_method's_lengths_and_spins": {"atoms_with_at_least_0.1_of_the_hole's_spin": [{"atom": "O", "its_metals_(and_how_many_O_each_has)": "Ga at 1.93 Å (5 O), Ga at 1.96 Å (5 O)", "spin": 0.57}, {"atom": "O", "its_metals_(and_how_many_O_each_has)": "Ga at 1.81 Å (4 O), Ga at 1.88 Å (5 O)", "spin": 0.35, "from_the_first_Å": 2.18}], "from_the_chosen_site_Å": 2.27, "from_the_other_charges'_forms_Å": {"+2": 1.1}, "film's_change": {"furthest_move": "O by 0.76 Å", "move_over_0.5_Å": "1 O", "bonds_broken": "2 Ga–O"}, "formation_energy_eV": {"HSE06, relaxed": 2.69}}}], "between_the_charges'_forms_in_r²SCAN_Å": {"+2 and +1": 1.1}, "levels_from_the_conduction_edge_eV": {"(+2/0)": {"r²SCAN": -1.99, "HSE06": -2.21, "DD-PBE0": -2.76, "HISS": -2.64, "HSE06, relaxed": -2.24}, "(+2/+1)": {"r²SCAN": -1.73, "HSE06": -1.75, "DD-PBE0": -2.27, "HISS": -2.08, "HSE06, relaxed": -1.78}, "(+1/0)": {"r²SCAN": -2.24, "HSE06": -2.68, "DD-PBE0": -3.25, "HISS": -3.2, "HSE06, relaxed": -2.69}}, "those_levels_over_the_valence_edge_eV": {"(+2/0)": {"r²SCAN": 0.29, "HSE06": 1.22, "DD-PBE0": 1.97, "HISS": 1.84, "HSE06, relaxed": 1.27}, "(+2/+1)": {"r²SCAN": 0.55, "HSE06": 1.68, "DD-PBE0": 2.47, "HISS": 2.4, "HSE06, relaxed": 1.72}, "(+1/0)": {"r²SCAN": 0.04, "HSE06": 0.76, "DD-PBE0": 1.48, "HISS": 1.27, "HSE06, relaxed": 0.81}}, "correlation_energy_U,_the_second_electron's_level_less_the_first's_eV": {"r²SCAN": -0.51, "HSE06": -0.92, "DD-PBE0": -0.99, "HISS": -1.13, "HSE06, relaxed": -0.91}, "note_on_the_runs": "A run of rough relaxations has up to four, with the time of all and the steps of the longest.", "run_times": ["rough r²SCAN relaxations of a search, in our DFT code, 26 runs (180 atoms): 101 to 1,765 s each on 4 vCPUs (AMD EPYC, Intel Xeon).", "relaxations with a learned potential, and not DFT (180 atoms): 9 s on one shared H100.", "r²SCAN relaxation and single point, in our DFT code, 2 runs (180 atoms): 351 to 1,400 s each on 8 vCPUs (Intel Xeon).", "single points in HSE06, DD-PBE0, HISS, with the search for lower states, in our DFT code, 2 runs (180 atoms): 48 to 109 s each on one H100.", "HSE06 relaxation and single point, in our DFT code, 3 runs (180 atoms): 25 to 63 s each on one H100.", "r²SCAN force constants by finite differences, in our DFT code, 2 runs (180 atoms): 217 to 994 s each on 8 vCPUs (AMD EPYC, Intel Xeon).", "r²SCAN relaxation and single point, in our DFT code (180 atoms): 20 s on one H200.", "rough r²SCAN relaxations of a search, in our DFT code (180 atoms): 56 s on 8 vCPUs (AMD EPYC).", "single points in HSE06, DD-PBE0, HISS, with the search for lower states, in our DFT code (180 atoms): 40 s on one H200.", "HSE06 relaxation and single point, in our DFT code (180 atoms): 26 s on one H200.", "single points in r²SCAN, HSE06, DD-PBE0, HISS, with the search for lower states, in our DFT code (180 atoms): 137 s on one H200.", "single points in HSE06, with the search for lower states, in our DFT code (180 atoms): 42 s on one H200."]}